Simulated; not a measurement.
{"formula": "RaSi6ON8", "space_group": "Imm2", "property": "relaxed structure and formation energy", "method": {"name": "r²SCAN", "program": "dft", "known_error": "On compounds other than oxides and halides in our tests, it missed measured formation enthalpies by 0.06 eV per atom and volumes by 1.6% on average."}, "notes": ["A learned potential took the relaxation's first steps, and DFT finished it. No distortion of lower symmetry was looked for, except any that an order of spins or orbitals brings, so the crystal may be unstable against one.", "The values with spin–orbit coupling rest on a further run, with no atom moved. All the others leave it out.", "The hull is built from a list of measured and predicted phases of these elements, in the same method. Most of those were relaxed by a learned potential and then loosely by DFT, which in a few left the potential's cell as it was.", "A label such as Si1 counts that element's sites, in the structure's order.", "The formation energy is relative to bcc Ra, diamond Si, O₂ molecules and N₂ molecules.", "Our list of phases has no other structure of this formula, so none was compared.", "Nearly all the compounds of Ra from which the hull is built are copies of like elements' compounds, so a missing competing phase is likelier than usual.", "Radium has no stable isotope, so this crystal is radioactive.", "The gap in r²SCAN is typically 20 to 30% too narrow, by our tests."], "values": {"formation_energy_eV_per_atom": -1.534, "energy_above_hull_meV_per_atom": 0, "cohesive_energy_eV_per_atom": 5.95, "band_gap_eV": 4.91, "gap_is_direct": false, "least_direct_gap_eV": 5.12, "density_g_per_cm3": 4.51, "volume_Å3_per_atom": 12.02, "magnetic_order": "none", "formation_energy_with_spin_orbit_eV_per_atom": -1.533, "band_gap_with_spin_orbit_eV": 4.91, "least_direct_gap_with_spin_orbit_eV": 5.13, "dimensions_of_bonding": 3, "is_polar": true, "nearest_neighbours_Å": {"Si–O": 1.62, "Si–N": 1.67, "Ra–N": 2.89}, "neighbours": {"Ra": "14 N at 2.89 to 3.53 Å", "Si1": "1 O at 1.62 Å and 3 N (1 at 1.71 and 2 at 1.72 Å) [SiON₃ tetrahedron, angles 103 to 113°]", "Si2": "4 N at 1.67 to 1.78 Å [SiN₄ tetrahedron, angles 104 to 116°]", "O": "2 Si at 1.62 Å (152° apart)", "N1": "2 Si at 1.67 Å (137° apart) and 2 Ra at 2.89 and 3.25 Å", "N2": "3 Si (1 at 1.71 and 2 at 1.78 Å) and 1 Ra at 3.16 Å", "N3": "3 Si (1 at 1.72, 1 at 1.75 and 1 at 1.76 Å) and 2 Ra at 3.42 and 3.53 Å"}, "shortest_distances_of_other_pairs_Å": {"Si–Si": 2.89, "Ra–Si": 3.68}, "lowest_mixture_of_other_formulas": [{"formula": "RaSi7N10", "space_group": "Pc", "share_of_atoms": 0.75, "formation_energy_eV_per_atom": -1.335, "structure_is_by_analogy": true}, {"formula": "Ra3Si6O9N4", "space_group": "P3", "share_of_atoms": 0.153, "formation_energy_eV_per_atom": -2.593, "structure_is_by_analogy": true}, {"formula": "Si3N4", "space_group": "P6_3/m", "share_of_atoms": 0.097, "formation_energy_eV_per_atom": -1.283, "structure_is_from": "the Materials Project"}], "energy_above_that_mixture_meV_per_atom": -11}, "structure": {"cell": {"a": 8.13, "b": 9.745, "c": 4.854}, "sites": [["Ra", "2a", 0, 0, 0], ["Si", "4d", 0, 0.3391, 0.4752], ["Si", "8e", 0.1955, 0.3406, 0.9791], ["O", "2b", 0, 0.5, 0.3944], ["N", "4c", 0.2305, 0, 0.4522], ["N", "4d", 0, 0.3122, 0.8241], ["N", "8e", 0.1747, 0.2774, 0.3175]], "relaxed_in": "r²SCAN", "before_relaxation": {"source": "a guess, made by putting other elements into another crystal's structure, with its cell estimated from like compounds, by learned potentials and a fit to DFT's volumes", "space_group": "Imm2", "cell": {"a": 8.147, "b": 9.788, "c": 4.859}, "sites": [["Ra", "2a", 0, 0, 0], ["Si", "4d", 0, 0.3397, 0.4825], ["Si", "8e", 0.1956, 0.3407, 0.9866], ["O", "2b", 0, 0.5, 0.4002], ["N", "4c", 0.231, 0, 0.4584], ["N", "4d", 0, 0.3136, 0.8317], ["N", "8e", 0.1748, 0.2777, 0.3254]]}}, "notes_on_the_results": {"notes": ["Through its 14 N, Ra shares faces with 4 Si, edges with 2 Ra and 10 Si, and corners with 8 Ra and 6 Si. Through its 1 O and 3 N, Si1 shares an edge with 1 Ra, and corners with 3 Ra and 7 Si (Si–N/O–Si 112 to 152°). Through its 4 N, Si2 shares a face with 1 Ra, edges with 2 Ra, and corners with 7 Si (Si–N–Si 112 to 137°).", "The relaxed crystal is itself among the listed phases, one built by analogy with a form of BaSi₆ON₈.", "No moments survive from a start with parallel spins.", "The band gap is indirect, from the zone-boundary point k = (0, 1, 0) to Γ. The least direct gap lies at the zone-boundary point k = (0.5, 0, 0.5). Here k is in the reciprocal axes of the conventional cell."]}, "run_times": {"relaxation_and_ground_state": ["The learned potential PET-MAD, first guess at the structure, which DFT may not use (16 atoms): 15 s on 4 vCPUs (AMD EPYC).", "r²SCAN single point, 3 runs (16 atoms): from 4 s (32 k-points) to 20 s (45 k-points, spin-polarised) on 4 vCPUs (AMD EPYC), summing to 39 s.", "r²SCAN relaxation (16 atoms, 45 k-points, 6 steps): 25 s on 4 vCPUs (AMD EPYC).", "r²SCAN single point with band energies (16 atoms, 45 k-points, bands at 71 k-points): 6 s on 16 vCPUs (AMD EPYC).", "r²SCAN single point with band energies (16 atoms, 45 k-points, bands at 51 k-points): 16 s on 4 vCPUs (AMD EPYC).", "r²SCAN+SOC single point with band energies (16 atoms, 32 k-points, bands at 10 k-points): 28 s on 16 vCPUs (Intel Xeon).", "Together these used 15 vCPU-minutes."]}}